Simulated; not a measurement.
{"formula": "Rb3LiU2Se6", "space_group": "C2/m", "property": "magnetic ground state among collinear orders", "method": {"name": "r²SCAN+rVV10", "program": "dft", "known_error": "On compounds of Ce, Yb and the actinides in our tests, it told rightly whether a magnet has a net moment or is an antiferromagnet in 29 of 41, and gave moments to 30 of 43 that have no magnetic order. Its competing phases and elements may have used any of our builds. Put on one zero, their energies agreed within 0.13 meV per atom in nine of ten, but about one magnetic run in fifty ended in another state."}, "notes": ["The moments are spins alone, and a site's is that within a sphere whose radius is about 0.4 of its atom's shortest bond.", "A label such as Se1 counts that element's sites, in the structure's order.", "The values with spin–orbit coupling rest on a further run, with no atom moved and the spins started along c. All the others leave it out. A small change in an actinide's spin doesn't show that the coupling matters little.", "The polarisation is averaged over about 0.1 eV.", "A partly filled 5f shell has several states in r²SCAN, and a calculation can end in one that is up to 0.1 eV per atom above the lowest, with another gap and another ranking of the magnetic orders.", "The moments on uranium are the spins alone, without the orbital moment, which opposes the spin and is usually as large or larger. The real moments on uranium, and their order, may be quite different, or they may vanish.", "The ground state's two gaps alone don't show whether spin–orbit coupling has inverted the bands.", "r²SCAN+rVV10 can give a metal moments that are too large, or that the real one lacks, and can choose the wrong order."], "caution": "Some of these results are doubtful; see the notes after them.", "values": {"magnetic_order": "ferromagnetic", "kind_of_order_is_decided_in_this_method": false, "net_moment_μB_per_formula_unit": 4.0, "magnetisation_T": 0.13, "site_moments_μB": {"U": 2.05, "Se1": -0.08, "Se2": -0.08}, "spin_polarisation_at_fermi_level_percent": 100, "whole_band_gap_of_the_insulating_spin_eV": 2.89, "with_spin_orbit": {"sizes_of_spin_moments_μB": {"U": 1.9}, "net_spin_moment_μB_per_formula_unit": 3.77}, "without_it_on_the_same_k_points": {"sizes_of_spin_moments_μB": {"U": 1.97}, "net_spin_moment_μB_per_formula_unit": 4.0}, "list_of_orders": [{"order": "spins opposed in none of the U–U pairs at 4.22 Å, none at 4.24 Å and all at 8.22 Å", "energy_meV_per_magnetic_atom": -74}, {"order": "spins opposed in half of the U–U pairs at 4.22 Å, none at 4.24 Å and none at 8.22 Å", "energy_meV_per_magnetic_atom": -57}, {"order": "spins opposed in half of the U–U pairs at 4.22 Å, none at 4.24 Å and all at 8.22 Å", "energy_meV_per_magnetic_atom": -57}, {"order": "spins opposed in none of the U–U pairs at 4.22 Å, all at 4.24 Å and none at 8.22 Å", "energy_meV_per_magnetic_atom": -54}, {"order": "parallel spins", "energy_meV_per_magnetic_atom": 0}, {"order": "spins opposed in all of the U–U pairs at 4.22 Å, all at 4.24 Å and all at 8.22 Å", "energy_meV_per_magnetic_atom": 5.8}]}, "structure": {"cell": {"a": 7.313, "b": 12.671, "c": 8.216, "beta": 107.06}, "sites": [["Rb", "2a", 0, 0, 0], ["Rb", "4g", 0, 0.3411, 0], ["Li", "2d", 0, 0.5, 0.5], ["U", "4h", 0, 0.1672, 0.5], ["Se", "4i", 0.2196, 0, 0.6927], ["Se", "8j", 0.2394, 0.326, 0.698]], "relaxed_in": "r²SCAN+rVV10", "starting_structure": "a calculated one from the Alexandria database"}, "ground_state": {"method": "r²SCAN+rVV10", "program": "dft", "energy_above_hull_meV_per_atom": 8}, "notes_on_the_results": {"notes": ["By their coarse meshes of k-points, the list's energies can be several meV off.", "The magnetic order is undecided, since the lowest states are too close to rank with confidence. One of them has opposed spins and no net moment, and the values are for another.", "No state is clearly lower than this one, of those found from 13 collinear starts. The list's distances and energies, per U, are from rougher runs with fewer k-points, on the structure relaxed from parallel spins. With the full k-points, and relaxed only where that promised a gain, the best other state lies 0.2 meV per U lower. That is so slight that parallel spins are shown by convention. The list leaves out further states, from −54 up.", "The rougher runs and the final ones disagree by far more than their k-points explain, so they probably reached different fillings of the orbitals. So the differences from parallel spins in the list aren't couplings of the spins, and the order is in doubt.", "It is a half-metal, with its gap in the minority spin. r²SCAN puts the filled 5f levels of uranium too high and the empty ones too low, which can close a gap, and then makes its magnetic order and spin polarisation unreliable.", "The ground state's bands, in r²SCAN+rVV10, touch or overlap only slightly, and that functional can close a real gap."]}}